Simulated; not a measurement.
{"formula": "Sc3Mg3PdAu2", "space_group": "P-62m", "property": "plasma frequency and Fermi velocity", "method": {"name": "r²SCAN", "program": "The DFT code and BoltzTraP2 26.3.1", "known_error": "In our tests on 28 metals, its plasma frequencies missed the measured ones by 13% in the median and were mostly too high, most of all in the magnets Fe and FeSn, at 1.7 and 2.6 times the measured."}, "notes": ["BoltzTraP2 interpolated the bands from 666 irreducible k-points. The sums over the Fermi surface are at 300 K, without spin–orbit coupling. The plasma frequency is Drude's, unscreened. All electrons are taken to have one mean free path λ, which isn't calculated. Correlations that make electrons heavier are left out."], "values": {"plasma_frequency_eV": 3.86, "rms_fermi_velocity_1e5_m_per_s": 3.59, "resistivity_times_mean_free_path_1e-16_ohm_m2": 13.0, "lowest_plasma_frequency_eV": 3.28, "highest_plasma_frequency_eV": 4.82, "resistivity_times_mean_free_path_along_best_axis_1e-16_ohm_m2": 7.91, "resistivity_times_mean_free_path_along_worst_axis_1e-16_ohm_m2": 19.1}, "structure": {"cell": {"a": 7.299, "c": 3.856}, "sites": [["Sc", "3f", 0.4088, 0, 0], ["Mg", "3g", 0.7502, 0, 0.5], ["Pd", "1a", 0, 0, 0], ["Au", "2d", "1/3", "2/3", 0.5]], "relaxed_in": "r²SCAN", "starting_structure": "a calculated one from the Open Quantum Materials Database"}, "ground_state": {"method": "r²SCAN", "program": "dft", "energy_above_hull_meV_per_atom": 17, "magnetic_order": "none"}, "notes_on_the_results": {"notes": ["The plasma frequency is 3.28 eV in the ab plane and 4.82 along c, with a root mean square of 3.86. On their own k-mesh, these sums have 0.88 states per eV and atom at the Fermi level.", "The resistivity times λ is 19.1 × 10⁻¹⁶ Ω m² in the ab plane and 7.91 along c, with a harmonic mean of 13.0."]}, "run_times": {"this_property": ["r²SCAN single point with band energies, 2 runs (9 atoms, 360 k-points): 22 s (bands at 56 k-points) and 40 s (bands at 108 k-points) on 4 vCPUs (AMD EPYC).", "r²SCAN single point with band energies, 5 runs (9 atoms, 360 k-points): from 14 s (bands at 273 k-points) to 29 s (bands at 666 k-points) on 16 vCPUs (AMD EPYC), summing to 1.7 min.", "BoltzTraP2, band interpolation and Boltzmann transport, 4 runs (9 atoms): from 4 s (6 bands, 56 irreducible k-points) to 10 s (7 bands, 666 irreducible k-points) on 4 vCPUs (AMD EPYC), summing to 29 s.", "Together these used 33 vCPU-minutes."]}}